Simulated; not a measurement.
{"formula": "Y2CuGa3", "space_group": "P3m1", "property": "plasma frequency and Fermi velocity", "method": {"name": "r²SCAN", "program": "The DFT code and BoltzTraP2 26.3.1", "known_error": "In our tests on 28 metals, its plasma frequencies missed the measured ones by 13% in the median and were mostly too high, most of all in the magnets Fe and FeSn, at 1.7 and 2.6 times the measured."}, "notes": ["BoltzTraP2 interpolated the bands from 523 irreducible k-points. The sums over the Fermi surface are at 300 K, without spin–orbit coupling. The plasma frequency is Drude's, unscreened. All electrons are taken to have one mean free path λ, which isn't calculated. Correlations that make electrons heavier are left out."], "values": {"plasma_frequency_eV": 2.5, "rms_fermi_velocity_1e5_m_per_s": 4.95, "resistivity_times_mean_free_path_1e-16_ohm_m2": 42.3, "lowest_plasma_frequency_eV": 1.39, "highest_plasma_frequency_eV": 2.9, "resistivity_times_mean_free_path_along_best_axis_1e-16_ohm_m2": 32.4, "resistivity_times_mean_free_path_along_worst_axis_1e-16_ohm_m2": 109}, "structure": {"cell": {"a": 4.333, "c": 7.286}, "sites": [["Y", "1a", 0, 0, 0], ["Y", "1a", 0, 0, 0.4692], ["Cu", "1b", "1/3", "2/3", 0.2003], ["Ga", "1b", "1/3", "2/3", 0.7789], ["Ga", "1c", "2/3", "1/3", 0.2518], ["Ga", "1c", "2/3", "1/3", 0.6888]], "relaxed_in": "r²SCAN", "starting_structure": "a calculated one from the Materials Project"}, "ground_state": {"method": "r²SCAN", "program": "dft", "energy_above_hull_meV_per_atom": 1, "magnetic_order": "none"}, "notes_on_the_results": {"notes": ["The plasma frequency is 2.90 eV in the ab plane and 1.39 along c, with a root mean square of 2.50. On their own k-mesh, these sums have 0.19 states per eV and atom at the Fermi level.", "The resistivity times λ is 32.4 × 10⁻¹⁶ Ω m² in the ab plane and 109 along c, with a harmonic mean of 42.3."]}, "run_times": {"this_property": ["r²SCAN single point with band energies, 2 runs (6 atoms, 450 k-points): 17 s (bands at 82 k-points) and 23 s (bands at 211 k-points) on 4 vCPUs (AMD EPYC).", "r²SCAN single point with band energies, 3 runs (6 atoms, 450 k-points): from 9 s (bands at 320 k-points) to 14 s (bands at 523 k-points) on 16 vCPUs (AMD EPYC), summing to 35 s.", "BoltzTraP2, band interpolation and Boltzmann transport, 3 runs (6 atoms, 5 bands): from 6 s (82 irreducible k-points) to 7 s (523 irreducible k-points) on 4 vCPUs (AMD EPYC), summing to 20 s.", "Together these used 13 vCPU-minutes."]}}